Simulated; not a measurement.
{"formula": "ScZrV2Sb2", "space_group": "I4mm", "property": "plasma frequency and Fermi velocity", "method": {"name": "r²SCAN", "program": "The DFT code and BoltzTraP2 26.3.1", "known_error": "In our tests on 28 metals, its plasma frequencies missed the measured ones by 13% in the median and were mostly too high, most of all in the magnets Fe and FeSn, at 1.7 and 2.6 times the measured."}, "notes": ["BoltzTraP2 interpolated the bands from 278 irreducible k-points. The sums over the Fermi surface are at 300 K, without spin–orbit coupling. The plasma frequency is Drude's, unscreened. All electrons are taken to have one mean free path λ, which isn't calculated. Correlations that make electrons heavier are left out.", "These are the figures of the magnetic order that is given, and can change much with that order.", "The remaining notes are on the crystal's structure and ground state.", "r²SCAN's large moments on V made several metals' volumes over 5% too large in our tests."], "caution": "The crystal's structure or ground state is in some doubt; see the notes after the results.", "values": {"plasma_frequency_eV": 2.57, "rms_fermi_velocity_1e5_m_per_s": 3.48, "resistivity_times_mean_free_path_1e-16_ohm_m2": 27.1, "lowest_plasma_frequency_eV": 1.58, "highest_plasma_frequency_eV": 2.95, "resistivity_times_mean_free_path_along_best_axis_1e-16_ohm_m2": 21.5, "resistivity_times_mean_free_path_along_worst_axis_1e-16_ohm_m2": 56.7}, "structure": {"cell": {"a": 4.009, "c": 14.944}, "sites": [["Sc", "2a", 0, 0, 0], ["Zr", "2a", 0, 0, 0.3454], ["V", "4b", 0, 0.5, 0.1735], ["Sb", "2a", 0, 0, 0.5429], ["Sb", "2a", 0, 0, 0.8042]], "relaxed_in": "r²SCAN", "starting_structure": "a calculated one from the Open Quantum Materials Database"}, "ground_state": {"method": "r²SCAN", "program": "dft", "energy_above_hull_meV_per_atom": 32, "magnetic_order": "antiferromagnetic"}, "notes_on_the_results": {"notes": ["The plasma frequency is 2.95 eV in the ab plane and 1.58 along c, with a root mean square of 2.57. On their own k-mesh, these sums have 0.42 states per eV and atom at the Fermi level.", "The resistivity times λ is 21.5 × 10⁻¹⁶ Ω m² in the ab plane and 56.7 along c, with a harmonic mean of 27.1.", "The remaining notes are on the crystal's structure and ground state.", "Only some starts reach its moments, and DFT often gives such a metal moments that the real one lacks, so this one's may not be real."]}, "run_times": {"this_property": ["r²SCAN single point with band energies, 3 runs (6 atoms, 784 k-points, spin-polarised): from 19 s (bands at 278 k-points) to 77 s (bands at 320 k-points) on 16 vCPUs, summing to 2.0 min.", "BoltzTraP2, band interpolation and Boltzmann transport, 2 runs (6 atoms, 8 bands): 6 s (110 irreducible k-points) and 7 s (278 irreducible k-points) on 4 vCPUs (Intel Xeon).", "Together these used 33 vCPU-minutes."]}}